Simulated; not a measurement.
{"formula": "Ag2HgSiTeSe3", "space_group": "Cm", "property": "surface energy and band edges", "of": {"face": "(1 1 1)", "terminations": ["Ag, with Se at 0.87 Å beneath it as cut", "Se, with Hg at 0.11 Å beneath it as cut"]}, "method": {"name": "r²SCAN+rVV10 on a slab", "program": "dft"}, "notes": ["The cut breaks 6.3 Ag–Se (2.59 to 2.67 Å), 1.6 Hg–Se (2.73 Å) and 1.6 Si–Te (2.54 Å) bonds per nm², for the two new faces together.", "The slab's two sides differ, so its energy and stress are their means, and any pair of numbers is in the order of the terminations.", "The slab is bare and stoichiometric. A learned potential (PET-OMat) chose its cut.", "The values leave out spin–orbit coupling.", "The remaining notes are on the crystal's structure and ground state.", "r²SCAN+rVV10 puts Cu's and Ag's filled d levels too high, so such a compound's gap is typically 0.6 to 1.1 eV too narrow, and can close."], "caution": "Some of these results are doubtful; see the notes after them.", "values": {"mean_surface_energy_J_per_m2": null, "ionisation_energy_eV": null, "electron_affinity_eV": null}, "structure": {"cell": {"a": 8.509, "b": 8.251, "c": 7.282, "beta": 124.3}, "sites": [["Ag", "4b", 0, 0.2202, 0], ["Hg", "2a", 0.4348, 0, 0.4897], ["Si", "2a", 0.9454, 0, 0.4789], ["Te", "2a", 0.3035, 0, 0.7594], ["Se", "2a", 0.828, 0, 0.6915], ["Se", "4b", 0.3619, 0.2784, 0.2511]], "relaxed_in": "r²SCAN+rVV10", "starting_structure": "a calculated one from the Open Quantum Materials Database", "slab": {"atoms": 48, "thickness_A": 20.1, "surface_cell": {"a": 5.93, "b": 11.0, "gamma": 75.3}}}, "ground_state": {"method": "r²SCAN+rVV10", "program": "dft", "energy_above_hull_meV_per_atom": 51, "magnetic_order": "none"}, "notes_on_the_results": {"notes": ["As cut, the slab seems to have an electric field inside, from a polar cut or from charge that passes between its sides, and it wasn't relaxed. Another termination of this face needn't have one. Such a field tilts a slab's levels, and makes its energy depend on its thickness. So its figures are unreliable, and none is given as a value.", "The remaining notes are on the crystal's structure and ground state.", "The crystal's relaxation moved far from the starting structure."], "on_the_method": {"known_error": "None applies, since it gives no value."}}, "run_times": {"this_property": ["The learned potential PET-OMat, first guess at the structure, which DFT may not use (8 atoms): 10 s on 4 vCPUs (AMD EPYC).", "The learned potential PET-OMat, screening and relaxations of candidate slabs, 4 runs (at most 128 atoms): from 88 s (1 face) to 6.7 min (13 faces) on 16 vCPUs (AMD EPYC), summing to 12 min.", "r²SCAN+rVV10 single point, 26 runs: from 21 s (16 atoms, 84 k-points) to 4.1 min (64 atoms, 40 k-points, cell with vacuum) on 16 vCPUs, summing to 43 min.", "r²SCAN+rVV10 single point, 2 runs (8 atoms): 20 s (150 k-points) and 37 s (165 k-points) on 4 vCPUs (AMD EPYC).", "r²SCAN+rVV10 relaxation in a fixed cell, 7 runs (8 k-points, cell with vacuum): from 50 s (32 atoms, 8 steps) to 4.7 min (64 atoms, 14 steps) on 16 vCPUs (AMD EPYC), summing to 16 min.", "r²SCAN+rVV10 single point with band energies, 3 runs (cell with vacuum): from 1.9 min (48 atoms, 15 k-points, bands at 22 k-points) to 3.5 min (64 atoms, 12 k-points, bands at 17 k-points) on 16 vCPUs (AMD EPYC), summing to 8.8 min.", "r²SCAN+rVV10 single point with band energies, 2 runs (8 atoms, bands at 1 k-point): 12 s (75 k-points) and 17 s (100 k-points) on 4 vCPUs (AMD EPYC).", "HSE06 single point with band energies, 2 runs (8 atoms, 75 k-points, bands at 5 k-points): 33 to 56 s each on 16 vCPUs.", "HSE06 single point (8 atoms, 75 k-points): 77 s on 16 vCPUs (Intel Xeon).", "Together these used 22 vCPU-hours.", "These runs were for 7 cuts of its faces together."]}}